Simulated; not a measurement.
{"formula": "SrRh", "space_group": "R-3m", "property": "one free layer's structure and bands, and the energy to peel it off the crystal", "method": {"name": "r²SCAN+rVV10", "program": "dft", "known_error": "Layers with moments or a Hubbard U are all but untested against measurement, and in our tests of r²SCAN+rVV10 on others its exfoliation energies lay within the wide scatter of measurements for three crystals and 35% under the one measurement for a fourth, and of gapless layers only graphene has been compared, whose work function it put 0.3 eV too low."}, "notes": ["Energies are for each Å² that the layer has in the crystal.", "The layer's values leave out spin–orbit coupling.", "The free layer keeps the order of spins that it has within the crystal, though the crystal as a whole is antiferromagnetic, and no other was tried.", "r²SCAN can give a metal moments that the real one lacks, so the layer's may be false, and so may the bands that it has with them.", "The layer was relaxed with about 14 Å of vacuum between its images, keeping its symmetry, and wasn't tested for distortions or unstable vibrations. Its cell is converged to about 0.3% by its stress, with any steps made between relaxations in fixed cells.", "The space group and the ground state are the bulk crystal's, as are the sizes of the errors in the later notes, though their warnings about the method hold for the layer too.", "The remaining notes are on the crystal's structure and ground state.", "r²SCAN+rVV10 can give a metal moments that are too large, or that the real one lacks, and can choose the wrong order."], "caution": "Some of these results are doubtful; see the notes after them.", "structure": {"free_layer": {"layer_group_in_its_standard_setting": "p6/mmm", "cell": {"a": 4.366, "b": 4.366, "gamma": 120.0}, "columns": ["element", "x", "y", "height_Å", "moment_within_its_sphere_μB"], "atoms": [["Sr", 0.0, 0.0, -1.895, 0.01], ["Sr", 0.0, 0.0, 1.895, 0.01], ["Rh", 0.3333, 0.6667, 0.0, -0.53], ["Rh", 0.6667, 0.3333, 0.0, -0.53]], "relaxed_in": "r²SCAN+rVV10"}, "bulk_crystal": {"cell": {"a": 4.298, "c": 24.345}, "sites": [["Sr", "6c", 0, 0, 0.0831], ["Rh", "6c", 0, 0, 0.3332]], "relaxed_in": "r²SCAN+rVV10", "starting_structure": "a calculated one from the Alexandria database"}}, "values": {"exfoliation_energy_meV_per_Å2": 35.7, "exfoliation_energy_meV_per_atom": 143, "layer_band_gap_eV": 0.0, "layer_states_at_fermi_level_per_eV_per_atom": 1.08, "layer_work_function_eV": 2.65, "layer_magnetic_order": "ferromagnetic", "layer_net_moment_μB_per_formula_unit": 0.68, "layer_thickness_between_outermost_nuclei_Å": 3.79, "layer_strain_when_freed_percent": 1.6, "layer_spacing_in_the_crystal_Å": 8.12, "shortest_contact_between_layers_Å": 4.77}, "ground_state": {"method": "r²SCAN+rVV10", "program": "dft", "energy_above_hull_meV_per_atom": 48, "magnetic_order": "antiferromagnetic", "kind_of_order_is_decided_in_this_method": false}, "notes_on_the_results": {"notes": ["Those differ slightly, which adds to the error of any difference between the runs, and can by itself fail a check.", "The shortest contact between the crystal's layers is Sr–Sr, which may be partly a chemical bond, unlike those in the van der Waals crystals of our tests.", "The remaining notes are on the crystal's structure and ground state.", "Another structure of this formula, one from Alexandria in space group Cmcm, lies 19 meV per atom below the crystal.", "The magnetic order is undecided, since the lowest states are too close to rank with confidence.", "The ground state leaves out spin–orbit coupling, which is strong on Rh, and can change or remove the moments, and with them the order and any gap."]}, "run_times": {"this_property": ["r²SCAN+rVV10 single point, 2 runs (8 atoms, 676 k-points, spin-polarised): 21 to 75 s each on 16 vCPUs (AMD EPYC).", "r²SCAN+rVV10 single point, 2 runs (4 atoms, 169 k-points, spin-polarised, cell with vacuum): 93 s to 3.8 min each on 4 vCPUs.", "r²SCAN+rVV10 relaxation in a fixed cell, 3 runs (4 atoms, 169 k-points, spin-polarised, cell with vacuum): from 23 s (3 steps) to 27 s (4 steps) on 16 vCPUs (AMD EPYC), summing to 76 s.", "r²SCAN+rVV10 single point with band energies (4 atoms, 169 k-points, bands at 90 k-points, spin-polarised, cell with vacuum): 52 s on 16 vCPUs (AMD EPYC).", "Together these used 81 vCPU-minutes."]}}